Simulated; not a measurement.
{"formula": "C30H22N6", "space_group": "P-1", "property": "orbital make-up of the electronic states", "method": {"name": "r²SCAN+rVV10, with Löwdin's projections of the states", "program": "our DFT code", "known_error": "In our tests on 61 crystals, our DFT code and VASP agreed within 0.05 eV on a centre and 1 point on a share nine times in ten, but another choice of orbitals often changes a share by 10 to 60% of itself, and typically moves a centre by 0.1 eV, or by 0.3 for an early metal's d and 0.7 for a metal's p."}, "notes": ["Our DFT code projects the states on free atoms' orbitals, made orthogonal by Löwdin's method, and our own script averages over energy, so counts and shares are approximate.", "A shell's centre is the mean energy of the middle 80% of its filled states, over all its element's atoms, and its marks are the means around their 10% and 90% points. Its count includes its share of the bonds, so a formally empty shell has one too.", "Energies are from the valence-band top, and states are counted down to −12 eV. A shell may have gaps between its marks, so its centre is a mean and needn't be a level. Weight in a distant band can pull a mark far out, and the centre too.", "The shares of the highest filled and the lowest empty state are means over any states that are degenerate with them. Those within 0.3 eV can differ, since a flatter band nearby can outweigh that state.", "The rest of the states lies in shells that aren't named, such as most elements' outer s, or in no orbital, as between the atoms."], "caution": "Some of these results are doubtful; see the notes after them.", "structure": {"cell": {"a": 7.739, "b": 7.963, "c": 10.61, "alpha": 112.68, "beta": 103.64, "gamma": 92.98}, "sites": [["C", "2i", 0.0066, 0.1425, 0.1289], ["C", "2i", 0.0368, 0.8299, 0.9953], ["C", "2i", 0.0448, 0.9711, 0.1276], ["C", "2i", 0.094, 0.767, 0.2561], ["C", "2i", 0.0964, 0.9432, 0.2588], ["C", "2i", 0.1619, 0.0938, 0.3889], ["C", "2i", 0.2539, 0.8242, 0.6101], ["C", "2i", 0.3254, 0.6768, 0.6271], ["C", "2i", 0.3332, 1.0026, 0.7063], ["C", "2i", 0.3274, 0.459, 0.0077], ["C", "2i", 0.3513, 0.4823, 0.8894], ["C", "2i", 0.4497, 0.4535, 0.2478], ["C", "2i", 0.4524, 0.1229, 0.167], ["C", "2i", 0.4818, 0.0285, 0.8193], ["C", "2i", 0.4756, 0.4766, 0.119], ["H", "2i", 0.0116, 0.2565, 0.2284], ["H", "2i", 0.068, 0.6963, 0.9892], ["H", "2i", 0.1368, 0.797, 0.5219], ["H", "2i", 0.193, 0.4277, 0.0144], ["H", "2i", 0.2338, 0.4666, 0.8037], ["H", "2i", 0.2711, 0.5337, 0.5572], ["H", "2i", 0.2801, 0.1193, 0.6923], ["H", "2i", 0.3071, 0.4305, 0.2409], ["H", "2i", 0.3369, 0.1135, 0.0825], ["H", "2i", 0.4514, 0.835, 0.104], ["H", "2i", 0.4828, 0.4253, 0.6554], ["N", "2i", 0.0873, 0.6177, 0.2517], ["N", "2i", 0.2162, 0.2253, 0.4957], ["N", "2i", 0.4705, 0.7056, 0.7367]], "relaxed_in": "r²SCAN+rVV10", "starting_structure": "a measured one from the Crystallography Open Database"}, "values": {"filled_shells": {"C 2p": {"electrons_per_atom": 2.6, "centre_eV": -6.27, "lower_mark_eV": -10.1, "upper_mark_eV": -3.0}, "H 1s": {"electrons_per_atom": 0.6, "centre_eV": -7.34, "lower_mark_eV": -10.1, "upper_mark_eV": -4.8}, "N 2p": {"electrons_per_atom": 3.2, "centre_eV": -5.02, "lower_mark_eV": -8.7, "upper_mark_eV": -2.7}}, "shares_within_0.3_eV_of_the_valence_band_top_percent": {"C 2p": 64, "N 2p": 34, "the rest": 2}, "shares_within_0.3_eV_of_the_conduction_band_bottom_percent": {"C 2p": 73, "N 2p": 22, "H 1s": 1, "the rest": 4}, "shares_of_the_highest_filled_state_percent": {"C 2p": 64, "N 2p": 34, "the rest": 2}, "shares_of_the_lowest_empty_state_percent": {"C 2p": 73, "N 2p": 22, "H 1s": 1, "the rest": 3}}, "ground_state": {"method": "r²SCAN+rVV10", "program": "our DFT code", "energy_above_hull_meV_per_atom": 263, "magnetic_order": "none"}, "notes_on_the_results": {"notes": ["What a shell has below the lowest energy that is counted, as in the 2s bands of N, O and F, is left out, so its count can be short. That limit may run through a band here, so the marks and centres of C 2p and H 1s may depend on it.", "The remaining notes are on the crystal's structure and ground state.", "In our tests on crystals of molecules, so narrow a gap in r²SCAN+rVV10 was typically 25 to 40% narrower than HSE06's, which may itself be too narrow."]}, "run_times": {"this_property": ["Our DFT code, r²SCAN+rVV10 single point with density of states (58 atoms, 48 k-points, 384-point k-mesh for the density of states): 2.4 min on 16 vCPUs (AMD EPYC)."]}}